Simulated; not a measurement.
{"series": "on hydroxylated anatase TiO₂(001), with 4.7 terminal OH per nm²: a precursor of Si binds at O–H and loses Cl as HCl", "what_changes": "the rest of the precursor", "about": "These values are gathered from the members' own records, and the series may have further members that aren't given here. A pair of members is compared in the methods that have both. The methods disagree on it if two put it in opposite orders, each by more than any stated margin, and it's otherwise too close to tell if one is within that margin. Signs are counted likewise. A percentage is null where the mean size is within the margin. Agreement between methods doesn't show that they're right.", "quantities": [{"quantity": "the largest rise on the whole way from the reactants to the products, any desorption included, in eV", "methods_and_checks": ["Plane-wave PAW DFT on slabs in the DFT code, with no zero-point terms. A learned potential proposed the structures, r²SCAN+rVV10 converged them, and any other method is a single point on those. This sort of step missed our check against measurements. Against 4 measured apparent activation energies, of silanes with silica's OH and of water with Al–CH₃, with zero-point terms added, r²SCAN+rVV10 was off by 0.27 eV on average (31% of their mean size), and too low in 2. On the same structures the error was 0.26 eV (30%) in HSE06-D3(BJ), 0.28 eV (33%) in rev-vdW-DF2, 0.48 eV (56%) in RPBE. Of 5 differences over 0.3 eV between those cases, r²SCAN+rVV10 had the right sign in 3, and was off by 0.45 eV (55%) on average. One reference was measured in supercritical CO₂, and one is our slope through two measured rates. No barrier of a metal precursor, or on a nitride, was checked. As a rough test of energies, one molecule's ligand exchanges in r²SCAN+rVV10 released this share of a whole cycle's measured heat, which includes the film's condensation: 72% for Al₂O₃. RPBE has no dispersion term, so can put a state that dispersion binds, as it does a large adsorbed molecule, far too high. The methods' agreement is therefore also counted without it."], "members": [{"member": "SiCl₄", "note": "Its own record lists a doubt. One of its bonds parts where no saddle was located, so its value may be too low. ", "r²SCAN+rVV10": 0.7, "HSE06-D3(BJ)": 0.79, "rev-vdW-DF2": 0.73, "RPBE": 1.3, "ωB97M-V": 0.68}, {"member": "SiH₂Cl₂", "note": "Its own record lists a doubt. ", "r²SCAN+rVV10": 0.65, "HSE06-D3(BJ)": 0.65, "rev-vdW-DF2": 0.58, "RPBE": 0.85, "ωB97M-V": 0.57}, {"member": "Si₂Cl₆", "note": "Its own record lists a doubt. Its largest rise ends at a product far above its lowest. ", "r²SCAN+rVV10": 0.6, "HSE06-D3(BJ)": 0.58, "rev-vdW-DF2": 0.46, "RPBE": 1.19, "ωB97M-V": 0.59}], "agreement": {"margin": 0.03, "all methods but RPBE": {"on_each_member's_sign": {"agree": 3, "disagree": 0}, "on_each_pair's_order": {"agree": 2, "disagree": 0, "too_close_to_tell": 1}}, "all methods": {"on_each_member's_sign": {"agree": 3, "disagree": 0}, "on_each_pair's_order": {"agree": 2, "disagree": 1}}, "HSE06-D3(BJ) against r²SCAN+rVV10": {"on_each_member's_sign": {"agree": 3, "disagree": 0}, "on_each_pair's_order": {"agree": 3, "disagree": 0}, "mean_difference": 0.0233, "mean_absolute_difference_as_percent_of_the_mean_size": 5.6, "mean_absolute_difference_in_changes_between_members_as_percent_of_their_mean_size": 110.0}, "rev-vdW-DF2 against r²SCAN+rVV10": {"on_each_member's_sign": {"agree": 3, "disagree": 0}, "on_each_pair's_order": {"agree": 3, "disagree": 0}, "mean_difference": -0.06, "mean_absolute_difference_as_percent_of_the_mean_size": 12.3, "mean_absolute_difference_in_changes_between_members_as_percent_of_their_mean_size": 170.0}, "ωB97M-V against r²SCAN+rVV10": {"on_each_member's_sign": {"agree": 3, "disagree": 0}, "on_each_pair's_order": {"agree": 2, "disagree": 0, "too_close_to_tell": 1}, "mean_difference": -0.0367, "mean_absolute_difference_as_percent_of_the_mean_size": 5.6, "mean_absolute_difference_in_changes_between_members_as_percent_of_their_mean_size": 70.0}, "RPBE against r²SCAN+rVV10": {"on_each_member's_sign": {"agree": 3, "disagree": 0}, "on_each_pair's_order": {"agree": 2, "disagree": 1}, "mean_difference": 0.463, "mean_absolute_difference_as_percent_of_the_mean_size": 71.3, "mean_absolute_difference_in_changes_between_members_as_percent_of_their_mean_size": 400.0}}}, {"quantity": "the adsorption energy, in eV", "methods_and_checks": ["Plane-wave PAW DFT on slabs in the DFT code, with no zero-point terms. A learned potential proposed the structures, r²SCAN+rVV10 converged them, and any other method is a single point on those. This sort of step missed our check against measurements. Against 4 measured apparent activation energies, of silanes with silica's OH and of water with Al–CH₃, with zero-point terms added, r²SCAN+rVV10 was off by 0.27 eV on average (31% of their mean size), and too low in 2. On the same structures the error was 0.26 eV (30%) in HSE06-D3(BJ), 0.28 eV (33%) in rev-vdW-DF2, 0.48 eV (56%) in RPBE. Of 5 differences over 0.3 eV between those cases, r²SCAN+rVV10 had the right sign in 3, and was off by 0.45 eV (55%) on average. One reference was measured in supercritical CO₂, and one is our slope through two measured rates. No barrier of a metal precursor, or on a nitride, was checked. As a rough test of energies, one molecule's ligand exchanges in r²SCAN+rVV10 released this share of a whole cycle's measured heat, which includes the film's condensation: 72% for Al₂O₃. RPBE has no dispersion term, so can put a state that dispersion binds, as it does a large adsorbed molecule, far too high. The methods' agreement is therefore also counted without it."], "members": [{"member": "SiCl₄", "note": "Its own record lists a doubt. ", "r²SCAN+rVV10": -0.48, "HSE06-D3(BJ)": -0.65, "rev-vdW-DF2": -0.39, "RPBE": 0.24, "ωB97M-V": -0.51}, {"member": "SiH₂Cl₂", "note": "Its own record lists a doubt. ", "r²SCAN+rVV10": -0.44, "HSE06-D3(BJ)": -0.57, "rev-vdW-DF2": -0.37, "RPBE": 0.21, "ωB97M-V": -0.46}, {"member": "Si₂Cl₆", "note": "Its own record lists a doubt. Its largest rise ends at a product far above its lowest. ", "r²SCAN+rVV10": -0.64, "HSE06-D3(BJ)": -0.8, "rev-vdW-DF2": -0.48, "RPBE": 0.48, "ωB97M-V": -0.71}], "agreement": {"margin": 0.03, "all methods but RPBE": {"on_each_member's_sign": {"agree": 3, "disagree": 0}, "on_each_pair's_order": {"agree": 2, "disagree": 0, "too_close_to_tell": 1}}, "all methods": {"on_each_member's_sign": {"agree": 0, "disagree": 3}, "on_each_pair's_order": {"agree": 0, "disagree": 2, "too_close_to_tell": 1}}, "HSE06-D3(BJ) against r²SCAN+rVV10": {"on_each_member's_sign": {"agree": 3, "disagree": 0}, "on_each_pair's_order": {"agree": 3, "disagree": 0}, "mean_difference": -0.153, "mean_absolute_difference_as_percent_of_the_mean_size": 29.5, "mean_absolute_difference_in_changes_between_members_as_percent_of_their_mean_size": 20.0}, "rev-vdW-DF2 against r²SCAN+rVV10": {"on_each_member's_sign": {"agree": 3, "disagree": 0}, "on_each_pair's_order": {"agree": 2, "disagree": 0, "too_close_to_tell": 1}, "mean_difference": 0.107, "mean_absolute_difference_as_percent_of_the_mean_size": 20.5, "mean_absolute_difference_in_changes_between_members_as_percent_of_their_mean_size": 45.0}, "ωB97M-V against r²SCAN+rVV10": {"on_each_member's_sign": {"agree": 3, "disagree": 0}, "on_each_pair's_order": {"agree": 3, "disagree": 0}, "mean_difference": -0.04, "mean_absolute_difference_as_percent_of_the_mean_size": 7.7, "mean_absolute_difference_in_changes_between_members_as_percent_of_their_mean_size": 25.0}, "RPBE against r²SCAN+rVV10": {"on_each_member's_sign": {"agree": 0, "disagree": 3}, "on_each_pair's_order": {"agree": 0, "disagree": 2, "too_close_to_tell": 1}, "mean_difference": 0.83, "mean_absolute_difference_as_percent_of_the_mean_size": 159.6, "mean_absolute_difference_in_changes_between_members_as_percent_of_their_mean_size": 235.0}}}, {"quantity": "the reaction energy, in eV", "methods_and_checks": ["Plane-wave PAW DFT on slabs in the DFT code, with no zero-point terms. A learned potential proposed the structures, r²SCAN+rVV10 converged them, and any other method is a single point on those. This sort of step missed our check against measurements. Against 4 measured apparent activation energies, of silanes with silica's OH and of water with Al–CH₃, with zero-point terms added, r²SCAN+rVV10 was off by 0.27 eV on average (31% of their mean size), and too low in 2. On the same structures the error was 0.26 eV (30%) in HSE06-D3(BJ), 0.28 eV (33%) in rev-vdW-DF2, 0.48 eV (56%) in RPBE. Of 5 differences over 0.3 eV between those cases, r²SCAN+rVV10 had the right sign in 3, and was off by 0.45 eV (55%) on average. One reference was measured in supercritical CO₂, and one is our slope through two measured rates. No barrier of a metal precursor, or on a nitride, was checked. As a rough test of energies, one molecule's ligand exchanges in r²SCAN+rVV10 released this share of a whole cycle's measured heat, which includes the film's condensation: 72% for Al₂O₃. RPBE has no dispersion term, so can put a state that dispersion binds, as it does a large adsorbed molecule, far too high. The methods' agreement is therefore also counted without it."], "members": [{"member": "SiCl₄", "note": "Its own record lists a doubt. ", "r²SCAN+rVV10": -0.52, "HSE06-D3(BJ)": -0.67, "rev-vdW-DF2": -0.44, "RPBE": 0.01, "ωB97M-V": -0.61}, {"member": "SiH₂Cl₂", "note": "Its own record lists a doubt. ", "r²SCAN+rVV10": -0.3, "HSE06-D3(BJ)": -0.39, "rev-vdW-DF2": -0.27, "RPBE": 0.05, "ωB97M-V": -0.35}, {"member": "Si₂Cl₆", "note": "Its own record lists a doubt. Its largest rise ends at a product far above its lowest. ", "r²SCAN+rVV10": -0.65, "HSE06-D3(BJ)": -0.89, "rev-vdW-DF2": -0.52, "RPBE": 0.28, "ωB97M-V": -0.77}], "agreement": {"margin": 0.03, "all methods but RPBE": {"on_each_member's_sign": {"agree": 3, "disagree": 0}, "on_each_pair's_order": {"agree": 3, "disagree": 0}}, "all methods": {"on_each_member's_sign": {"agree": 0, "disagree": 2, "too_close_to_tell": 1}, "on_each_pair's_order": {"agree": 1, "disagree": 2}}, "HSE06-D3(BJ) against r²SCAN+rVV10": {"on_each_member's_sign": {"agree": 3, "disagree": 0}, "on_each_pair's_order": {"agree": 3, "disagree": 0}, "mean_difference": -0.16, "mean_absolute_difference_as_percent_of_the_mean_size": 32.7, "mean_absolute_difference_in_changes_between_members_as_percent_of_their_mean_size": 42.9}, "rev-vdW-DF2 against r²SCAN+rVV10": {"on_each_member's_sign": {"agree": 3, "disagree": 0}, "on_each_pair's_order": {"agree": 3, "disagree": 0}, "mean_difference": 0.08, "mean_absolute_difference_as_percent_of_the_mean_size": 16.3, "mean_absolute_difference_in_changes_between_members_as_percent_of_their_mean_size": 28.6}, "ωB97M-V against r²SCAN+rVV10": {"on_each_member's_sign": {"agree": 3, "disagree": 0}, "on_each_pair's_order": {"agree": 3, "disagree": 0}, "mean_difference": -0.0867, "mean_absolute_difference_as_percent_of_the_mean_size": 17.7, "mean_absolute_difference_in_changes_between_members_as_percent_of_their_mean_size": 20.0}, "RPBE against r²SCAN+rVV10": {"on_each_member's_sign": {"agree": 0, "disagree": 2, "too_close_to_tell": 1}, "on_each_pair's_order": {"agree": 1, "disagree": 2}, "mean_difference": 0.603, "mean_absolute_difference_as_percent_of_the_mean_size": 123.1, "mean_absolute_difference_in_changes_between_members_as_percent_of_their_mean_size": 165.7}}}]}